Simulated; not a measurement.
{"formula": "CsMn(CN)3", "space_group": "Fm-3m", "property": "Bader charges", "method": {"name": "r²SCAN, with Bader's analysis of the density", "program": "our DFT code", "known_error": "In our tests on over 100 crystals, our DFT code's and VASP's mean charges of an element differed by 0.01 e in the median, and by about 0.3 e at most, in perchlorates, where our DFT code's match a calculation with all the electrons."}, "notes": ["Sites are numbered by element in the order of the structure's list, and are given only where an element's atoms differ by 0.05 e or more.", "A Bader charge is not an oxidation state: in a salt it's usually smaller, and in an alloy it also counts how the atoms share the space.", "Our own script averages the atoms' charges, and gives any maximum of the density on a bond between two like atoms of a non-metal or metalloid to those atoms.", "Electrons between the atoms, as in an electride, count as an atom's unless the density has a maximum there.", "The remaining notes are on the crystal's structure and ground state.", "Without a U, r²SCAN can turn an insulating salt or complex with moments into a metal.", "r²SCAN can give a metal moments that are too large, or that the real one lacks, and can choose the wrong order."], "caution": "The crystal's structure or ground state is in some doubt; see the notes after the results.", "values": {"mean_charges_e": {"Cs": 0.91, "Mn": 1.46, "C": 0.74, "N": -1.53}, "charges_of_unlike_sites_e": {"Mn1": 1.21, "Mn2": 1.7}, "mean_basin_volumes_Å3": {"Cs": 36.6, "Mn": 7.6, "C": 10.4, "N": 17.2}}, "structure": {"cell": {"a": 10.053}, "sites": [["Cs", "8c", 0.25, 0.25, 0.25], ["Mn", "4a", 0, 0, 0], ["Mn", "4b", 0.5, 0.5, 0.5], ["C", "24e", 0.1902, 0, 0], ["N", "24e", 0.3071, 0, 0]], "relaxed_in": "r²SCAN", "starting_structure": "a measured one from the Crystallography Open Database"}, "ground_state": {"method": "r²SCAN", "program": "our DFT code", "energy_above_hull_meV_per_atom": 95, "magnetic_order": "ferromagnetic"}, "notes_on_the_results": {"notes": ["The remaining notes are on the crystal's structure and ground state.", "Its volume ends 15% smaller than in the measured structure from which it began, which is beyond the usual error.", "An atom of Mn has a shortest bond of 1.94 Å, against 2.19 in the starting structure. So it may have ended in a lower spin state than the real crystal's, and then the structure, moments and gap aren't the real one's."]}, "run_times": {"this_property": ["Our DFT code, r²SCAN single point with Bader charges (16 atoms, 7×7×7 k-mesh, spin-polarised): 17 s on 16 vCPUs (Intel Xeon)."]}}